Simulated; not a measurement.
{"formula": "La5Sc2Mg", "space_group": "I4mm", "property": "Bader charges", "method": {"name": "r²SCAN, with Bader's analysis of the density", "program": "our DFT code", "known_error": "In our tests on over 100 crystals, our DFT code's and VASP's mean charges of an element differed by 0.01 e in the median, and by about 0.3 e at most, in perchlorates, where our DFT code's match a calculation with all the electrons."}, "notes": ["Sites are numbered by element in the order of the structure's list, and are given only where an element's atoms differ by 0.05 e or more.", "A Bader charge is not an oxidation state: in a salt it's usually smaller, and in an alloy it also counts how the atoms share the space.", "Our own script averages the atoms' charges, and gives any maximum of the density on a bond between two like atoms of a non-metal or metalloid to those atoms.", "Electrons between the atoms, as in an electride, count as an atom's unless the density has a maximum there."], "caution": "The crystal's structure or ground state is in some doubt; see the notes after the results.", "values": {"mean_charges_e": {"La": -0.04, "Sc": 0.23, "Mg": -0.27}, "charges_of_unlike_sites_e": {"La1": -0.09, "La2": -0.03}, "mean_basin_volumes_Å3": {"La": 35.1, "Sc": 26.4, "Mg": 27.0}}, "structure": {"cell": {"a": 7.295, "c": 9.589}, "sites": [["La", "2a", 0, 0, 0], ["La", "8c", 0.2272, 0.2272, 0.2926], ["Sc", "4b", 0, 0.5, 0.0397], ["Mg", "2a", 0, 0, 0.5646]], "relaxed_in": "r²SCAN", "starting_structure": "a calculated one from the Alexandria database"}, "ground_state": {"method": "r²SCAN", "program": "our DFT code", "energy_above_hull_meV_per_atom": 89, "magnetic_order": "none"}, "notes_on_the_results": {"notes": ["The remaining notes are on the crystal's structure and ground state.", "The crystal's relaxation moved far from the starting structure."]}, "run_times": {"this_property": ["Our DFT code, r²SCAN single point with Bader charges (8 atoms, 7×7×7 k-mesh): 22 s on 4 vCPUs (AMD EPYC)."]}}